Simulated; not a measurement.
{"formula": "Rb3LaAc2O6", "space_group": "C2/m", "property": "refractive index and optical absorption", "method": {"name": "r²SCAN by independent particles, moved to HSE06's gap, without excitons, local fields, phonons or spin–orbit coupling", "program": "dft", "known_error": "In our tests on 54 crystals with direct gaps over 1.2 eV, it missed the refractive index measured below the gap by 3% on average, while Abbe numbers were about a quarter too high, and absorption near the edge was often only half the measured."}, "notes": ["r²SCAN misplaces the f levels of La, so the transitions from or to them are unreliable.", "Coordinates of k are in the reciprocal axes of the conventional cell.", "The remaining notes are on the crystal's structure and ground state.", "The gap in r²SCAN is typically 20 to 30% too narrow, by our tests.", "With spin–orbit coupling a gap in r²SCAN is usually too narrow, so it needn't be nearer the real one than the gap without."], "caution": "Some of these results are doubtful; see the notes after them.", "structure": {"cell": {"a": 6.633, "b": 11.489, "c": 6.928, "beta": 108.59}, "sites": [["Rb", "2a", 0, 0, 0], ["Rb", "4g", 0, 0.3358, 0], ["La", "2d", 0, 0.5, 0.5], ["Ac", "4h", 0, 0.1668, 0.5], ["O", "4i", 0.2361, 0, 0.6853], ["O", "8j", 0.2245, 0.3372, 0.6854]], "relaxed_in": "r²SCAN", "starting_structure": "a calculated one from the Alexandria database"}, "values": {"refractive_index_at_long_wavelengths": 1.84, "electronic_permittivity": 3.39, "refractive_index_at_589_nm": 1.87, "refractive_index_at_589_nm_by_polarisation": {"perpendicular to the ab plane": 1.82, "along a": 1.9, "along b": 1.9}, "birefringence_at_long_wavelengths": 0.069, "birefringence_at_589_nm": 0.076, "abbe_number": 36, "onset_of_direct_absorption_at_1_per_μm_eV": 4.76, "onset_above_band_gap_eV": 0.26, "onset_of_direct_absorption_at_10_per_μm_eV": 5.27, "direct_absorption_at_589_nm_per_μm": 0, "efficiency_of_an_ideal_solar_cell_0.5_μm_thick_by_direct_absorption_percent": 0.0}, "ground_state": {"method": "r²SCAN", "program": "dft", "energy_above_hull_meV_per_atom": 2, "magnetic_order": "none"}, "notes_on_the_results": {"notes": ["Every transition is moved up by 0.89 eV, which makes the least direct gap 4.61 eV, as in HSE06. The band gap in HSE06 is 4.51 eV, and without phonons nothing is absorbed between the two.", "The transition across r²SCAN's least direct gap, at the zone-boundary point k = (0, 1, 0), is weak: its Kane energy 2|p|²/m is 0.02 eV, as a mean over polarisations. The first transition at that point whose mean Kane energy is 1 eV or more lies 2.94 eV higher.", "Some polarisation reaches 1 per μm at 4.74 eV, and at 5.03 eV all of them do, a spread of 0.29 eV. The first polarisation lies along b and the last perpendicular to the ab plane, 90° apart.", "Up to 12 eV, the mean ε₂, smoothed by 0.1 eV, has peaks of 3.2 at 7.2 eV, 3.8 at 8.5 eV and 4.4 at 9.8 eV.", "Spin–orbit coupling, which is left out, narrows the least direct gap by 0.14 eV, and may move the onsets by as much.", "The onsets share the error of HSE06's gap. In our tests on crystals other than halides to which it gave 4 to 6 eV, HSE06 missed 14 measured band gaps by 0.4 eV on average, nearly always too narrow, and 28 edges of absorption by as much, either way."]}, "run_times": {"this_property": ["HSE06 single point with band energies (12 atoms, 3×3×3 k-mesh, bands at 5 k-points): 18 s on 16 vCPUs (Intel Xeon).", "r²SCAN single point with independent-particle optics, 2 runs (12 atoms, 80 k-points): 39 s (1 k-point for the optics, 62 empty bands) and 10 min (84 empty bands, k·p interpolation between the k-points) on 4 vCPUs (Intel Xeon).", "Together these used 48 vCPU-minutes."]}}